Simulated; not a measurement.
{"formula": "SrPTe3", "space_group": "P2_1/c", "property": "Bader charges", "method": {"name": "r²SCAN+rVV10, with Bader's analysis of the density", "program": "our DFT code", "known_error": "In our tests on over 100 crystals, our DFT code's and VASP's mean charges of an element differed by 0.01 e in the median, and by about 0.3 e at most, in perchlorates, where our DFT code's match a calculation with all the electrons."}, "notes": ["A Bader charge is not an oxidation state: in a salt it's usually smaller, and in an alloy it also counts how the atoms share the space.", "Our own script averages the atoms' charges, and gives any maximum of the density on a bond between two like atoms of a non-metal or metalloid to those atoms.", "The values leave out spin–orbit coupling.", "The remaining notes are on the crystal's structure and ground state.", "The gap in r²SCAN+rVV10 is typically 20 to 30% too narrow, by our tests."], "values": {"mean_charges_e": {"Sr": 1.5, "P": -0.18, "Te": -0.44}, "mean_basin_volumes_Å3": {"Sr": 20.9, "P": 18.9, "Te": 41.4}}, "structure": {"cell": {"a": 7.653, "b": 8.181, "c": 12.729, "beta": 124.59}, "sites": [["Sr", "4e", 0.2223, 0.1022, 0.2546], ["P", "4e", 0.1124, 0.6027, 0.0591], ["Te", "4e", 0.1226, 0.1913, 0.9482], ["Te", "4e", 0.2696, 0.715, 0.9503], ["Te", "4e", 0.3774, 0.0102, 0.7705]], "relaxed_in": "r²SCAN+rVV10", "starting_structure": "a calculated one from the Alexandria database"}, "ground_state": {"method": "r²SCAN+rVV10", "program": "our DFT code", "energy_above_hull_meV_per_atom": 32, "magnetic_order": "none"}, "run_times": {"this_property": ["Our DFT code, r²SCAN+rVV10 single point with Bader charges (20 atoms, 60 k-points): 23 s on 16 vCPUs (AMD EPYC)."]}}